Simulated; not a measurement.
{"material": "MgIn on c-BN(110)", "family": "contacts to nitride semiconductors", "design": {"semiconductor": "c-BN", "face": "(110)", "contact": "MgIn"}, "name": "MgIn on c-BN(110)", "semiconductor": "c-BN", "semiconductor_face": "(110)", "contact": "MgIn", "contact_structure": "relaxed from COD 1538230", "contact_space_group": "P4/mmm", "spin": "none, so any magnetic order is left out", "terminating_element": null, "segregated_element": null, "method": "Periodic cells of alternating semiconductor and contact, each with two interfaces and its own orientation of the contact, which takes the strain. The learned potential PET-MAD chose each cell's endings and arrangement. Our DFT code then relaxed all but the semiconductor's middle in r²SCAN (PAW, 480 eV). A barrier joins r²SCAN's Fermi level to the bulk's HSE06 band edges through the electrostatic potential in that middle, with spin–orbit coupling in the valence edge. It and the interface energy are means of the cell's two interfaces. The interface energy is against the bulk semiconductor and the strained contact, whose strain energy is the learned potential's, at the chemical potentials given, which are in the middle of any range that is left free, and against the pure element for any added atoms. That with no reservoir has each cell at the potentials that favour it least, of those that the two crystals allow. A relaxation has settled once its forces are under 0.12 eV/Å and the next step promises under 0.03 eV, or once they are under 0.35 eV/Å and two steps have gained under 0.03 eV.", "check_against_measurements": {"summary": "This method failed its comparison with measurements on such contacts. Against published electron barriers of 13 contacts on GaN and AlN, it was 1.16 eV off (root mean square), though studies of n-type and p-type layers differ by more than that among themselves. Within one study, the difference between two contacts was 1.00 eV off, which is worse than the 0.42 eV of predicting none. AlGaN₂, BN, most compounds and interface energies are unchecked. That comparison came before the search was made to favour stoichiometric faces, and a rerun of most of its cases was still worse than predicting none. The calculated gaps of GaN and AlN are 3.15 and 5.61 eV, against a measured 3.43 (Liu et al., MRS Proceedings) and 6.02 (Physical Review B 82, 075208, 2010). So these values are this method's, and aren't known to be a real contact's.", "properties": {}}, "notes": ["with one cell, the barrier is that of the arrangement found, and another search could give a different one", "every interface is clean and at 0 K; the search lets the outer 3 to 4 Å of each crystal mix, which for a reactive metal can take up most or all of the contact, as that may be only 11 Å thick", "the search is short and can miss the lowest arrangement, and the barriers have no image lowering or band bending", "the k-mesh is shifted to leave out the zone's centre, so states at a band's very edge aren't sampled; a negative barrier means that the Fermi level lies in the band, and its size is rough", "VASP supplied the band edges' small steps from the k-mesh to the true extrema, and the spin–orbit shift", "in choosing the cells, any more or less N than a stoichiometric face has was priced at whichever end of the semiconductor's range of chemical potentials favours it least"], "electron_barrier_eV": 2.19, "hole_barrier_eV": 3.59, "hse06_band_gap_eV": 5.78, "interface_energy_J_per_m2": 3.2, "interface_energy_with_no_reservoir_J_per_m2": 3.2, "values_are": "means over the cells", "cells_without_a_result": 0, "barrier_standard_error_eV": 0.27, "barrier_standard_error_is": "from the 0.27 eV by which such a contact's cells usually scatter", "chemical_potentials_against_the_elements_eV": {"B": -1.32, "N": -1.32, "Mg": -0.14, "In": -0.14}, "cells": [{"contact_face": "(100)", "contact_strains_percent": [0.8, -2.6], "area_angstrom2": 27.7, "formula": "B48In8Mg8N48", "electron_barrier_eV": 2.19, "hole_barrier_eV": 3.59, "interface_energy_J_per_m2": 3.2, "k_mesh": [6, 4, 1], "largest_force_eV_per_angstrom": 0.264, "relaxation_settled": true, "thickest_mixed_layer_angstrom": 0.0, "contact_atoms": 16, "contact_atoms_over_3.6_angstrom_from_the_semiconductors": 12, "structure_from_the_learned_potential": {"lattice_angstrom": [[2.555, 3.613, 0.0], [-5.11, 3.613, 0.0], [1.226, 0.002, 35.454]], "species": ["Mg", "Mg", "In", "In", "Mg", "N", "N", "N", "B", "B", "B", "N", "N", "N", "B", "B", "B", "N", "N", "N", "B", "B", "B", "N", "N", "B", "N", "B", "B", "N", "N", "N", "B", "B", "B", "N", "N", "N", "B", "B", "B", "N", "N", "N", "B", "B", "B", "N", "N", "N", "B", "B", "B", "N", "N", "N", "B", "B", "B", "N", "N", "N", "B", "B", "B", "N", "N", "N", "B", "B", "B", "B", "B", "B", "N", "N", "N", "N", "B", "N", "B", "N", "B", "B", "B", "B", "N", "N", "N", "B", "B", "B", "N", "N", "N", "B", "B", "B", "N", "N", "N", "Mg", "In", "In", "Mg", "Mg", "In", "In", "Mg", "Mg", "In", "In"], "cartesian_positions_angstrom": [[-1.352, 3.119, -14.564], [-3.905, 4.931, -14.405], [-1.39, 5.831, -12.944], [1.25, 4.042, -12.929], [-1.308, 3.184, -11.448], [-0.02, 2.605, -9.621], [-2.526, 2.612, -9.612], [-2.553, 6.232, -9.597], [-1.28, 5.58, -9.365], [1.287, 1.964, -9.359], [-1.272, 1.916, -9.303], [-3.829, 4.472, -8.35], [-1.275, 4.478, -8.344], [1.28, 4.45, -8.321], [-2.546, 7.192, -8.32], [-2.548, 3.601, -8.304], [-0.007, 3.592, -8.3], [-2.549, 2.692, -7.028], [-0.003, 2.687, -7.026], [-2.549, 6.301, -7.03], [1.28, 1.794, -6.988], [-1.272, 5.409, -6.988], [-1.275, 1.792, -6.976], [-1.274, 4.505, -5.752], [-3.829, 4.508, -5.749], [0.006, -0.008, -5.73], [-1.276, 0.89, -5.747], [0.002, 3.607, -5.725], [-2.552, 3.609, -5.729], [-2.55, 6.319, -4.47], [0.002, 2.707, -4.471], [-2.556, 2.707, -4.472], [-1.274, 5.415, -4.456], [1.28, 1.807, -4.454], [-1.276, 1.808, -4.454], [-1.278, 4.517, -3.194], [-3.832, 4.517, -3.194], [-1.278, 0.903, -3.194], [-2.555, 3.613, -3.194], [-5.11, 3.613, -3.194], [0.0, 3.613, -3.194], [-2.555, 2.71, -1.916], [-2.555, 6.323, -1.916], [0.0, 2.71, -1.916], [-1.278, 5.42, -1.916], [1.278, 1.807, -1.916], [-1.278, 1.807, -1.916], [-1.278, 4.517, -0.639], [-3.832, 4.517, -0.639], [-1.278, 0.903, -0.639], [-2.555, 3.613, -0.639], [0.0, 0.0, -0.639], [0.0, 3.613, -0.639], [-2.555, 2.71, 0.639], [-2.555, 6.323, 0.639], [0.0, 2.71, 0.639], [-1.278, 5.42, 0.639], [-3.832, 5.42, 0.639], [-1.278, 1.807, 0.639], [-1.278, 4.517, 1.916], [-3.832, 4.517, 1.916], [-1.278, 0.903, 1.916], [-2.555, 3.613, 1.916], [-5.11, 3.613, 1.916], [0.0, 3.613, 1.916], [-2.555, 2.71, 3.194], [-2.555, 6.323, 3.194], [0.0, 2.71, 3.194], [-1.278, 5.42, 3.194], [1.278, 1.807, 3.194], [-1.278, 1.807, 3.194], [-2.553, 3.612, 4.452], [-0.001, 3.614, 4.456], [0.002, 0.0, 4.456], [-1.279, 4.515, 4.47], [-1.277, 0.899, 4.468], [-3.831, 4.514, 4.468], [-2.557, 2.693, 5.74], [-1.281, 5.411, 5.73], [-2.557, 6.311, 5.749], [-1.274, 1.798, 5.725], [0.002, 2.699, 5.752], [1.278, 1.799, 5.728], [-2.567, 3.598, 6.969], [0.004, -0.008, 6.985], [0.004, 3.607, 6.988], [-1.27, 0.883, 7.019], [-1.289, 4.485, 7.028], [-3.834, 4.507, 7.031], [-1.286, 5.399, 8.295], [-3.834, 5.415, 8.308], [-1.278, 1.767, 8.314], [-2.557, 2.643, 8.315], [-2.552, 6.285, 8.341], [-0.012, 2.664, 8.342], [-2.556, 3.722, 9.295], [-0.009, 0.161, 9.36], [0.002, 3.765, 9.354], [1.271, 4.422, 9.588], [-1.304, 4.407, 9.608], [-3.808, 4.417, 9.611], [-2.61, 4.979, 11.45], [-2.619, 2.229, 12.927], [-0.151, 0.406, 12.937], [-0.116, 3.121, 14.407], [-2.673, 4.923, 14.566], [-0.124, 0.397, 16.117], [-2.667, 2.212, 16.109], [-0.12, 3.115, 17.689], [-2.676, 4.922, 17.767], [-0.115, 0.407, 19.345], [-2.683, 2.204, 19.336]]}, "structure_relaxed_in_r2scan": {"lattice_angstrom": [[2.555, 3.613, 0.0], [-5.11, 3.613, 0.0], [1.215, -0.052, 34.529]], "species": ["Mg", "Mg", "In", "In", "Mg", "N", "N", "N", "B", "B", "B", "N", "N", "N", "B", "B", "B", "N", "N", "N", "B", "B", "B", "N", "N", "B", "N", "B", "B", "N", "N", "N", "B", "B", "B", "N", "N", "N", "B", "B", "B", "N", "N", "N", "B", "B", "B", "N", "N", "N", "B", "B", "B", "N", "N", "N", "B", "B", "B", "N", "N", "N", "B", "B", "B", "N", "N", "N", "B", "B", "B", "B", "B", "B", "N", "N", "N", "N", "B", "N", "B", "N", "B", "B", "B", "B", "N", "N", "N", "B", "B", "B", "N", "N", "N", "B", "B", "B", "N", "N", "N", "Mg", "In", "In", "Mg", "Mg", "In", "In", "Mg", "Mg", "In", "In"], "cartesian_positions_angstrom": [[-1.145, 3.228, -14.224], [-3.708, 5.013, -14.012], [-1.312, 5.949, -12.476], [1.399, 4.188, -12.734], [-1.184, 3.418, -11.221], [-0.021, 2.649, -9.568], [-2.512, 2.672, -9.589], [-2.582, 6.311, -9.571], [-1.292, 5.555, -9.614], [1.288, 2.009, -9.362], [-1.287, 1.944, -9.308], [-3.833, 4.507, -8.339], [-1.274, 4.516, -8.338], [1.268, 4.492, -8.292], [-2.554, 7.225, -8.347], [-2.54, 3.632, -8.346], [-0.021, 3.632, -8.311], [-2.559, 2.72, -7.028], [0.003, 2.709, -7.014], [-2.552, 6.334, -7.017], [1.289, 1.813, -7.008], [-1.28, 5.428, -7.042], [-1.284, 1.822, -6.994], [-1.277, 4.519, -5.755], [-3.832, 4.515, -5.748], [0.001, -0.002, -5.742], [-1.277, 0.907, -5.745], [-0.001, 3.618, -5.744], [-2.553, 3.614, -5.752], [-2.555, 6.319, -4.466], [-0.002, 2.712, -4.47], [-2.554, 2.71, -4.47], [-1.276, 5.419, -4.473], [1.275, 1.807, -4.469], [-1.278, 1.807, -4.466], [-1.278, 4.517, -3.194], [-3.832, 4.517, -3.194], [-1.278, 0.903, -3.194], [-2.555, 3.613, -3.194], [-5.11, 3.613, -3.194], [0.0, 3.613, -3.194], [-2.555, 2.71, -1.916], [-2.555, 6.323, -1.916], [0.0, 2.71, -1.916], [-1.278, 5.42, -1.916], [1.278, 1.807, -1.916], [-1.278, 1.807, -1.916], [-1.278, 4.517, -0.639], [-3.832, 4.517, -0.639], [-1.278, 0.903, -0.639], [-2.555, 3.613, -0.639], [0.0, 0.0, -0.639], [0.0, 3.613, -0.639], [-2.555, 2.71, 0.639], [-2.555, 6.323, 0.639], [0.0, 2.71, 0.639], [-1.278, 5.42, 0.639], [-3.832, 5.42, 0.639], [-1.278, 1.807, 0.639], [-1.278, 4.517, 1.916], [-3.832, 4.517, 1.916], [-1.278, 0.903, 1.916], [-2.555, 3.613, 1.916], [-5.11, 3.613, 1.916], [0.0, 3.613, 1.916], [-2.555, 2.71, 3.194], [-2.555, 6.323, 3.194], [0.0, 2.71, 3.194], [-1.278, 5.42, 3.194], [1.278, 1.807, 3.194], [-1.278, 1.807, 3.194], [-2.559, 3.613, 4.466], [-0.0, 3.616, 4.468], [0.0, 0.001, 4.473], [-1.281, 4.516, 4.466], [-1.277, 0.904, 4.47], [-3.833, 4.52, 4.472], [-2.559, 2.707, 5.741], [-1.282, 5.418, 5.742], [-2.556, 6.321, 5.751], [-1.276, 1.805, 5.749], [0.001, 2.71, 5.747], [1.277, 1.805, 5.757], [-2.562, 3.619, 6.992], [-0.004, 0.004, 7.04], [0.007, 3.622, 7.007], [-1.274, 0.91, 7.021], [-1.282, 4.515, 7.016], [-3.835, 4.518, 7.03], [-1.299, 5.437, 8.313], [-3.816, 5.432, 8.346], [-1.273, 1.805, 8.348], [-2.564, 2.682, 8.293], [-2.553, 6.322, 8.336], [0.004, 2.699, 8.334], [-2.563, 3.746, 9.309], [-0.015, 0.124, 9.616], [0.009, 3.813, 9.358], [1.248, 4.501, 9.564], [-1.299, 4.453, 9.569], [-3.787, 4.474, 9.589], [-2.469, 5.227, 11.206], [-2.462, 2.359, 12.759], [-0.066, 0.518, 12.458], [0.099, 3.183, 14.036], [-2.462, 5.005, 14.224], [0.109, 0.462, 15.694], [-2.399, 2.284, 15.768], [0.13, 3.162, 17.214], [-2.427, 4.963, 17.335], [0.142, 0.463, 18.775], [-2.464, 2.256, 18.852]]}}], "run_times": ["structure search with the learned potential PET-MAD (112 atoms): 647 s on 16 vCPUs (AMD EPYC).", "r²SCAN relaxation in our DFT code (112 atoms): 245 s on 16 vCPUs (Intel Xeon).", "r²SCAN single point in our DFT code (112 atoms): 269 s on 16 vCPUs (Intel Xeon)."]}